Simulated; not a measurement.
{"formula": "In2Si2O7", "space_group": "C2/m", "property": "point defect", "of": {"defect": "interstitial In"}, "method": {"name": "r²SCAN supercell at one k-point, searched from several starting structures in PBEsol, relaxed in VASP, given its energies by single points in our DFT code, corrected for its size, and set against HSE06's band edges", "program": "VASP 6.6.1 for the supercells' structures, with our DFT code for their energies, our DFT code for the band edges and the permittivity, and pydefect 0.10.1 for the correction", "known_error": "This sort of defect wasn't checked systematically, but donors' levels deeper than 0.1 eV were 0.4 eV from measured ones on average, and anion vacancies' 0.6 eV; formation energies were 0.5 eV off for Schottky and Frenkel pairs, nearly all in halides, and a like calculation of neutral oxygen vacancies was 0.8 eV off. All those tests but the oxygen vacancies' had VASP's energies for the supercells, and not our DFT code's. The cells weren't relaxed again in our DFT code, which would usually change the energies only slightly. A capture's relaxation and emission peak are more sensitive to that."}, "notes": ["Charges from +3 to +1 were calculated, in a supercell of 88 atoms whose images lie 10.3 Å apart. There, at one mean-value k-point, away from Γ, VASP relaxed nine defect structures with PBEsol, and then, with r²SCAN, the best at each charge that the defect held. A relaxation stops, often at its first step in the second functional, once it is predicted to gain under 4 meV more in the first or 8 meV in the second, and that gain is counted. One that runs out of steps may have up to 50 meV left. The size correction (after Kumagai and Oba) uses a static permittivity of 7.6 to 10.3 by axis.", "The remaining notes are on the crystal's structure and ground state.", "The gap in r²SCAN is typically 20 to 30% too narrow, by our tests."], "caution": "Some of these results are doubtful; see the notes after them.", "structure": {"cell": {"a": 6.65, "b": 8.634, "c": 4.711, "beta": 102.82}, "sites": [["In", "4g", 0, 0.3078, 0], ["Si", "4i", 0.2201, 0, 0.4101], ["O", "2c", 0, 0, 0.5], ["O", "4i", 0.3897, 0, 0.7171], ["O", "8j", 0.2348, 0.1557, 0.2186]], "relaxed_in": "r²SCAN", "starting_structure": "a measured one from the Crystallography Open Database"}, "values": {"host_band_gap_eV": 4.71, "stable_charges": [3, 1], "further_charges_may_be_stable": true, "transition_levels": [{"charges": "+3/+1", "above_valence_band_eV": 3.04, "below_conduction_band_eV": 1.67}], "formation_energy_with_fermi_level_at_valence_band_top_eV": {"+3": -5.83, "+2": -2.67, "+1": 0.25}, "formation_energy_with_fermi_level_in_mid_gap_eV": 1.24, "growth_for_these_energies": {"favours_the_defect": "most", "chemical_potentials_from_elements_at_0_K_eV": {"In": 0.0}, "in_equilibrium_with": ["elemental In"]}, "opposite_growth": {"chemical_potentials_from_elements_at_0_K_eV": {"In": -3.1}, "in_equilibrium_with": ["O₂ gas at 1000 K and 1 bar", "solid SiO₂ from the Materials Project"], "adds_to_formation_energy_eV": 3.1}, "capture_of_a_carrier": {"charge_before": 1, "captures": "hole", "zero_phonon_line_eV": 2.92, "relaxation_energy_eV": 1.14, "mean_phonon_energy_meV": 56, "huang_rhys_factor": 20.5, "classical_barrier_to_nonradiative_capture_eV": 0.69, "emission_peak_if_radiative_eV": 1.78, "emission_width_at_300_K_eV": 0.67}}, "ground_state": {"method": "r²SCAN", "program": "our DFT code", "energy_above_hull_meV_per_atom": 0, "magnetic_order": "none"}, "notes_on_the_results": {"notes": ["Aligned by the mean electrostatic potential, HSE06's valence-band top lies 0.79 eV below r²SCAN's, and its conduction-band bottom 0.29 eV above r²SCAN's, whose gap is 3.64 eV with the supercell's settings. Unless it is said below, a deep level stays put while those edges move, so its depth changes by that edge's shift.", "The formation energies and levels are from single points in our DFT code with r²SCAN, at the same k-point, on the structures that VASP relaxed: the perfect cell's and the defect's at charges of +3, +2 and +1. The elements' energies are our DFT code's too, as the chemical potentials are. The structures, the spins, the orbitals that decide which states count, the band masses and the relaxation that follows a capture are VASP's. So are r²SCAN's own gap and band edges above, and the energy by which the perfect crystal traps a carrier, which therefore compares only roughly with the energies here.", "The level (+3/+1) takes more than one electron at once (negative U), and there the charge +2 lies 0.12 eV higher.", "At a charge of +3, it has 7 O at 2.09 to 2.49 Å, and one In atom has moved 1.1 Å away from it. At a charge of +1, it has 7 O at 2.30 to 2.78 Å, 1 In at 2.64 Å and 1 Si at 2.77 Å, and 2 O atoms have moved 0.8 to 0.9 Å away from it.", "At a charge of +1 the defect can capture a hole from the valence-band top, which frees 2.92 eV. The atoms then move, by 4.0 amu^½ Å in mass-weighted distance, and give 1.14 eV to phonons, so the emission peaks at 1.78 eV. Of that relaxation, 0.37 eV is the correction for the cell's size, mostly for the ions' polarisation beyond it. The motion and its forces are only those within the cell. By the forces that set off that motion, the phonons' mean energy is 56 meV, and so the Huang–Rhys factor is 20. That makes the band 0.59 eV wide at half its height in the cold, and 0.67 eV at 300 K. The two states' parabolas cross 0.69 eV up, which is the classical barrier to capture without light. Any error in HSE06's gap passes into these energies. This capture is at the level (+2/+1), 2.92 eV above the valence-band top and 1.79 eV below the conduction-band bottom. That isn't among the levels above, since the state at a charge of +2 misses being stable by 0.12 eV where it comes nearest. In that state, with one unpaired electron and 59% of the atoms' spin on two In and one O, it has 7 O at 2.20 to 2.49 Å, and one In atom has moved 0.8 Å away from it. Stiff modes rule the phonons' mean energy, so the Huang–Rhys factor is a lower bound. The hole is taken from its band's edge, though by this method it first traps itself in this crystal, by 0.91 eV, which would lower the zero-phonon line by as much. In our tests in GaN, this method's emission peaks were 0.15 to 0.9 eV too low.", "No run was made at a negative charge, since the search stops where PBEsol shows no level of the defect's own for more electrons, so such a state isn't ruled out. No search was made for a distortion that traps its electron on the host's atoms, and one so light is taken to stay free.", "No charge more negative than +1 was calculated. The defect may rearrange again to take more carriers, so which of those are stable isn't known.", "These numbers aren't settled, and are only for information. With the Fermi level at the valence-band top, the formation energy came out at 4.89 eV at a charge of 0. Counted from the valence-band top, the runs put the level (+1/0) at 4.64 eV.", "O₂ is taken as no richer than at 1000 K and 1 bar, and all else is at 0 K. With the Fermi level less than 1.94 eV above the valence-band top its energy is below zero, so it would form until it had pushed the Fermi level back.", "The size correction reaches 2.6 eV, so the energy at a charge of +3 is less sure. Each charge's spin was chosen in PBEsol, at a k-point that splits degenerate levels, so a higher one may be the true one. Only its likeliest places were calculated, so a lower one may have been missed. Only the nearest neighbours are listed, so longer bonds may be left out. HSE06 often makes so wide a gap too narrow, by a few tenths of an eV or, in the widest, by over 2 eV, so levels may lie further from one edge or both than is given, and one just inside the true gap may be missed. The edges' error also passes into the formation energies of charged states, and of those with a shallow or localised carrier."]}, "run_times": {"this_property": ["Our DFT code, r²SCAN single point, 5 runs: from 7 s (11 atoms, 80 k-points) to 64 s (89 atoms, 1 k-point, spin-polarised, charged cell) on 4 vCPUs, summing to 2.9 min.", "Our DFT code, HSE06 single point with band energies (11 atoms, 48 k-points, bands at 3 k-points): 27 s on 16 vCPUs (AMD EPYC).", "Our DFT code, r²SCAN single point with band energies (11 atoms, 144 k-points, bands at 4 k-points): 11 s on 4 vCPUs (AMD EPYC).", "Our DFT code, r²SCAN DFPT Γ-point phonons, permittivity and Born charges with their ground state (11 atoms, 80 k-points, further k-points of its own for the field's response): 21 s on 16 vCPUs (AMD EPYC).", "pydefect, finite-size charge corrections, 14 runs: 2 to 4 s each on 4 vCPUs, summing to 36 s.", "Its runs, timed or not, include those on the perfect crystal, and any on an element, but not those behind its hull of competing phases."]}}